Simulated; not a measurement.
{"formula": "NH3BH3", "space_group": "Pmn2_1", "property": "band gap", "method": {"name": "HSE06, without phonons or spin–orbit coupling, but for the values that name the coupling", "program": "dft", "known_error": "In our tests on crystals of molecules or rare-gas atoms, HSE06's gap was 2 to 4.6 eV narrower than our G₀W₀'s and 3.8 narrower than one measured band gap, though 0.3 above one edge of absorption."}, "notes": ["HSE06's band edges were sought on its k-mesh, at points where the ground state's bands lie at or near their edges, and where its own levels pointed to a narrower gap. So a place that symmetry doesn't fix is usually taken from those bands, and is only rough.", "Coordinates of k are in the reciprocal axes of the conventional cell."], "structure": {"cell": {"a": 5.518, "b": 4.501, "c": 4.902}, "sites": [["N", "2a", 0, 0.2482, 0], ["H", "2a", 0, 0.4724, 0.0273], ["H", "2a", 0, 0.8873, 0.6728], ["H", "4b", 0.1494, 0.1674, 0.0984], ["H", "4b", 0.1812, 0.2605, 0.5809], ["B", "2a", 0, 0.1587, 0.687]], "relaxed_in": "r²SCAN+rVV10", "starting_structure": "a measured one from the Crystallography Open Database"}, "values": {"band_gap_eV": 7.43, "gap_type": "indirect", "valence_top_at": "Γ", "conduction_bottom_at": "near k = (0, 0.09, 0.39)", "least_direct_gap_eV": 7.65, "least_direct_gap_at": "Γ", "band_gap_with_spin_orbit_eV": 7.43}, "ground_state": {"method": "r²SCAN+rVV10", "program": "dft", "energy_above_hull_meV_per_atom": 48, "band_gap_eV": 6.44, "magnetic_order": "none"}, "notes_on_the_results": {"notes": ["Spin–orbit coupling doesn't change the gap in r²SCAN on this structure, and so is taken not to change HSE06's.", "The remaining notes are on the crystal's structure and ground state.", "Its volume ends 7% smaller and its cell's b ends 8% shorter than in the measured structure from which it began. The calculation leaves out thermal and zero-point expansion."]}, "run_times": {"this_property": ["HSE06 single point with band energies (16 atoms, 54 k-points, bands at 6 k-points): 10 s on 16 vCPUs (AMD EPYC).", "r²SCAN single point, 2 runs (16 atoms): 6 s (72 k-points) and 8 s (300 k-points) on 4 vCPUs (AMD EPYC).", "r²SCAN single point with band energies (16 atoms, 72 k-points, bands at 115 k-points): 5 s on 16 vCPUs (AMD EPYC).", "r²SCAN single point with band energies, 2 runs (16 atoms, 72 k-points): 7 s (bands at 18 k-points) and 7 s (bands at 10 k-points) on 4 vCPUs (AMD EPYC).", "r²SCAN+SOC single point with band energies (16 atoms, 72 k-points, with a search for the band edges over many further k-points): 11 s on 16 vCPUs (AMD EPYC).", "Together these used 8.8 vCPU-minutes.", "Of these, the runs added for a study of the band edges with spin–orbit coupling (methods run: r²SCAN, r²SCAN+SOC) used 6.1 vCPU-minutes.", "A calculation may also rest on runs that weren't added for it."]}}